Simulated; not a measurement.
{"formula": "Cs2Rb4BiSb", "space_group": "P-6m2", "property": "a calculation that gave no result", "of": {"calculation": "an absorption spectrum with spin–orbit coupling", "settings": {"gap": "HSE06", "wavelength": 589, "thickness": 500}}, "method": {"name": "an absorption spectrum with spin–orbit coupling, for the crystal as relaxed in r²SCAN+rVV10", "program": "dft"}, "notes": ["The remaining notes are on the crystal's structure and ground state.", "The ground state's two gaps alone don't show whether spin–orbit coupling has inverted the bands.", "Without spin–orbit coupling, the gap in r²SCAN+rVV10 of a compound of Pb, Bi or Po can be far wider than the real one, as it is in PbTe and Bi₂Te₃.", "With spin–orbit coupling a gap in r²SCAN+rVV10 is usually too narrow, unless the bands are inverted, so it needn't be nearer the real one than the gap without."], "structure": {"cell": {"a": 6.563, "c": 11.091}, "sites": [["Cs", "1a", 0, 0, 0], ["Cs", "1b", 0, 0, 0.5], ["Rb", "2h", "1/3", "2/3", 0.3351], ["Rb", "2i", "2/3", "1/3", 0.1688], ["Bi", "1c", "1/3", "2/3", 0], ["Sb", "1f", "2/3", "1/3", 0.5]], "relaxed_in": "r²SCAN+rVV10", "starting_structure": "a calculated one from the Open Quantum Materials Database"}, "ground_state": {"method": "r²SCAN+rVV10", "program": "dft", "energy_above_hull_meV_per_atom": 63, "magnetic_order": "none"}, "notes_on_the_results": {"notes": ["It stopped with an error."]}, "run_times": {"this_calculation": ["r²SCAN single point, 2 runs (8 atoms): 18 s (32 k-points) and 22 s (144 k-points) on 4 vCPUs (Intel Xeon).", "r²SCAN single point with band energies, 2 runs (8 atoms, 75 k-points): 31 s (bands at 24 k-points) and 51 s (bands at 49 k-points) on 4 vCPUs (Intel Xeon).", "r²SCAN+SOC single point with band energies (8 atoms, 48 k-points, with a search for the band edges over many further k-points): 15 s on 16 vCPUs (Intel Xeon).", "r²SCAN+SOC ground state and band symmetries (8 atoms, 4×4×4 k-mesh): 82 s on 16 vCPUs (Intel Xeon).", "r²SCAN single point with independent-particle optics (8 atoms, 75 k-points, 4,800-point k-mesh for the optics, 109 bands): 45 s on 16 vCPUs (AMD EPYC).", "r²SCAN+SOC single point with independent-particle optics, stopped by an error, 3 runs (8 atoms, 75 k-points, 4,800-point k-mesh for the optics, 134 empty bands): 14 to 19 min each on 32 vCPUs (Intel Xeon), summing to 47 min.", "Together these used 26 vCPU-hours."]}}